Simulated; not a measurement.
{"material": "amorphous Hf₀.₈Zr₀.₂O₂ on 4H-SiC", "family": "amorphous insulators on GaN and silicon carbide", "design": {"channel": "4H-SiC", "host": "Hf", "guest": "Zr", "share": 0.2, "nitrogen": 0}, "what": "one cell of amorphous Hf₀.₈Zr₀.₂O₂", "formula": "Hf28Zr7O70", "method": "Quenched from the melt with the learned potential PET-MAD, which also gave the vibrations, and relaxed with its cell in r²SCAN (our DFT code). The gap with vibrations is from one snapshot, so its difference from the gap at rest is noisy. A gap is at Γ. It passes over one filled level for every 20 anions, and up to as many empty ones that are spread over fewer than ten atoms. The optical permittivity is from r²SCAN in VASP.", "check_against_measurements": {"summary": "Barriers for holes were compared with 18 photoemission values from three groups, mostly of simple oxides on GaN. A change of insulator within one group's values was 0.63 eV off, against 1.03 eV for predicting no change, but among the metal oxides alone it was hardly better than predicting no change. Barriers for electrons failed the same check (1.6 eV off, no better than no change), and oxynitrides, the interface's own dipole and the other properties are unchecked.", "properties": {"barrier for holes": {"bar": "missed, with an error in a change of 0.63 eV, where 0.5 was allowed and predicting no change gives 1.03", "least_change_taken_as_resolved": "0.65 eV"}}, "failed": {"barrier for electrons": "an error in a change of 1.63 eV, against a bar of 0.50 and 1.60 for predicting no change"}}, "known_limit": "Against 12 measured cases on GaN and SiC, ten of this method's conduction edges were within about 0.8 eV, as often high as low. MgO's was about 3 eV too low, and that of an oxide of Al and Ti 1.5 eV too high. So a change in the barrier for electrons between insulators was no better than predicting none.", "caveats": ["By our own rule, a cell is partly crystallised if its cations' strongest Bragg peak is over half a perfect crystal's. Glassy ones have 0.15 to 0.4 of it, and some lie between.", "The hybrid's gaps of these glasses can miss those of real films by about 2 eV either way. Silica's is 9.9 eV against a measured 8.9 (Afanas'ev and Stesmans, 2000), and MgO's barriers on GaN are 2.3 eV for holes and 0.1 for electrons, against a measured 1.2 and 2.8 (Supardan and colleagues, 2019)."], "quench_ps": 13.8, "partly_crystallised": false, "density_g_cm3": 8.29, "optical_permittivity_zz": 4.194, "gap_ev": {"r2scan": 4.498, "hse06": 5.601, "dielectric_dependent_pbe0": 6.257, "dielectric_dependent_pbe0_with_vibrations": 5.984}, "cations": {"Hf": {"anions_around": 6.536, "median_bond_angstrom": 2.111}, "Zr": {"anions_around": 6.571, "median_bond_angstrom": 2.094}}, "largest_force_left_ev_angstrom": 0.03, "structure_from_learned_potential": {"lattice_angstrom": [[11.04, 0.0, 0.0], [0.0, 11.04, 0.0], [0.0, 0.0, 11.04]], "sites_fractional": [["Hf", 0.9621, 0.822, 0.7766], ["O", 0.4869, 0.8871, 0.2857], ["Hf", 0.12, 0.5763, 0.8064], ["Zr", 0.1354, 0.4282, 0.1742], ["Hf", 0.6578, 0.6359, 0.8963], ["O", 0.2455, 0.198, 0.2922], ["O", 0.9573, 0.2312, 0.9123], ["Hf", 0.3873, 0.8854, 0.4406], ["Zr", 0.1706, 0.0514, 0.2161], ["O", 0.4147, 0.4885, 0.618], ["Hf", 0.6569, 0.952, 0.3615], ["O", 0.6848, 0.771, 0.2943], ["O", 0.9903, 0.6649, 0.6746], ["O", 0.7847, 0.2756, 0.2347], ["O", 0.9083, 0.7864, 0.1489], ["O", 0.3009, 0.8281, 0.6028], ["O", 0.1201, 0.2731, 0.0711], ["Hf", 0.1788, 0.7614, 0.242], ["O", 0.1856, 0.5909, 0.6224], ["O", 0.5538, 0.3479, 0.7697], ["O", 0.4238, 0.144, 0.755], ["Hf", 0.8103, 0.5918, 0.6553], ["O", 0.2664, 0.7056, 0.4073], ["Hf", 0.7373, 0.4668, 0.1906], ["Hf", 0.6854, 0.8583, 0.6438], ["O", 0.542, 0.0957, 0.9942], ["Zr", 0.5834, 0.9291, 0.9212], ["O", 0.3108, 0.6202, 0.8244], ["O", 0.3482, 0.6976, 0.1923], ["O", 0.1939, 0.1286, 0.8678], ["O", 0.7549, 0.5191, 0.808], ["O", 0.316, 0.4534, 0.1677], ["O", 0.0637, 0.0686, 0.4208], ["O", 0.6384, 0.6253, 0.6107], ["Hf", 0.5357, 0.7317, 0.1991], ["O", 0.2363, 0.3926, 0.7507], ["O", 0.1944, 0.4667, 0.3744], ["Hf", 0.5622, 0.5028, 0.5031], ["Hf", 0.9336, 0.248, 0.1053], ["O", 0.6203, 0.1437, 0.3362], ["O", 0.801, 0.4238, 0.5729], ["O", 0.142, 0.8766, 0.1055], ["Hf", 0.1753, 0.9536, 0.9419], ["Hf", 0.9365, 0.622, 0.0715], ["O", 0.7407, 0.0096, 0.5224], ["Hf", 0.4728, 0.4084, 0.0811], ["O", 0.5536, 0.5415, 0.1847], ["O", 0.4705, 0.2518, 0.1916], ["Hf", 0.2449, 0.4263, 0.5593], ["O", 0.2385, 0.921, 0.3226], ["O", 0.9183, 0.4344, 0.0949], ["O", 0.3656, 0.9279, 0.8905], ["O", 0.0956, 0.6105, 0.1706], ["Zr", 0.8494, 0.9568, 0.1247], ["Hf", 0.3511, 0.5552, 0.3211], ["O", 0.779, 0.747, 0.7767], ["O", 0.2734, 0.2547, 0.5063], ["O", 0.5747, 0.7761, 0.0278], ["O", 0.7645, 0.2127, 0.7447], ["O", 0.9939, 0.9633, 0.9046], ["Hf", 0.9296, 0.0291, 0.5476], ["O", 0.5421, 0.7806, 0.7888], ["O", 0.3646, 0.3269, 0.9475], ["O", 0.7638, 0.9356, 0.9485], ["Hf", 0.4105, 0.22, 0.3783], ["Hf", 0.733, 0.2715, 0.4197], ["O", 0.9907, 0.6779, 0.9087], ["O", 0.024, 0.3123, 0.2729], ["O", 0.582, 0.2732, 0.5287], ["O", 0.6779, 0.4368, 0.3662], ["O", 0.8904, 0.2138, 0.488], ["Hf", 0.8533, 0.0874, 0.8489], ["O", 0.068, 0.3546, 0.5615], ["Hf", 0.1003, 0.2417, 0.421], ["Hf", 0.1338, 0.7438, 0.5427], ["O", 0.677, 0.9922, 0.1736], ["Hf", 0.8603, 0.7475, 0.3463], ["O", 0.6224, 0.003, 0.7534], ["Hf", 0.5854, 0.1927, 0.6946], ["O", 0.9925, 0.0742, 0.1587], ["O", 0.1642, 0.81, 0.8172], ["O", 0.8561, 0.5842, 0.2667], ["Hf", 0.3525, 0.7866, 0.7719], ["O", 0.7976, 0.139, 0.0361], ["O", 0.4135, 0.0583, 0.4554], ["Zr", 0.1236, 0.3072, 0.887], ["O", 0.6459, 0.349, 0.0683], ["O", 0.8466, 0.9517, 0.7114], ["O", 0.4255, 0.4067, 0.4014], ["O", 0.5116, 0.5308, 0.9362], ["O", 0.4984, 0.6334, 0.3972], ["O", 0.1388, 0.4791, 0.9665], ["O", 0.0407, 0.8872, 0.6112], ["Hf", 0.9163, 0.3112, 0.6644], ["O", 0.0052, 0.4271, 0.7762], ["O", 0.9789, 0.1365, 0.6898], ["Hf", 0.6355, 0.174, 0.1446], ["O", 0.2757, 0.0596, 0.0705], ["O", 0.8455, 0.9369, 0.3249], ["O", 0.5591, 0.8655, 0.5114], ["Zr", 0.411, 0.4491, 0.7997], ["O", 0.0443, 0.7531, 0.3806], ["O", 0.7517, 0.6025, 0.0481], ["Zr", 0.3738, 0.1436, 0.9224], ["O", 0.8136, 0.7556, 0.5256]]}, "structure_after_r2scan": {"lattice_angstrom": [[11.194, -0.12, 0.082], [-0.12, 11.065, 0.103], [0.082, 0.103, 10.929]], "sites_fractional": [["Hf", 0.9624, 0.8234, 0.7754], ["O", 0.4892, 0.8826, 0.2883], ["Hf", 0.1177, 0.5801, 0.8098], ["Zr", 0.1409, 0.4306, 0.1647], ["Hf", 0.6623, 0.6361, 0.897], ["O", 0.2345, 0.2013, 0.2841], ["O", 0.9596, 0.2294, 0.9073], ["Hf", 0.387, 0.8882, 0.4416], ["Zr", 0.1592, 0.0456, 0.2245], ["O", 0.4084, 0.4858, 0.611], ["Hf", 0.6587, 0.9502, 0.3628], ["O", 0.6864, 0.7702, 0.2958], ["O", 0.989, 0.6682, 0.6735], ["O", 0.7861, 0.2768, 0.2319], ["O", 0.9053, 0.7889, 0.1476], ["O", 0.2989, 0.8275, 0.6037], ["O", 0.1176, 0.2743, 0.0685], ["Hf", 0.1841, 0.7558, 0.2436], ["O", 0.1796, 0.5878, 0.6235], ["O", 0.5536, 0.3583, 0.7655], ["O", 0.4313, 0.1423, 0.7635], ["Hf", 0.808, 0.5933, 0.6534], ["O", 0.2664, 0.6995, 0.4096], ["Hf", 0.7373, 0.4655, 0.189], ["Hf", 0.6836, 0.8644, 0.648], ["O", 0.5411, 0.0936, 0.9979], ["Zr", 0.5824, 0.9296, 0.9255], ["O", 0.3104, 0.6218, 0.8204], ["O", 0.3508, 0.695, 0.1934], ["O", 0.1973, 0.128, 0.8688], ["O", 0.7603, 0.5201, 0.8122], ["O", 0.32, 0.4535, 0.1656], ["O", 0.0613, 0.0722, 0.4113], ["O", 0.6356, 0.61, 0.6147], ["Hf", 0.539, 0.7282, 0.2043], ["O", 0.2419, 0.3842, 0.7506], ["O", 0.1974, 0.4607, 0.3737], ["Hf", 0.5613, 0.4939, 0.5021], ["Hf", 0.9323, 0.2514, 0.1021], ["O", 0.6281, 0.1395, 0.3373], ["O", 0.8152, 0.4289, 0.5741], ["O", 0.1375, 0.8756, 0.1122], ["Hf", 0.1727, 0.954, 0.9445], ["Hf", 0.9356, 0.6246, 0.0763], ["O", 0.7441, 0.0096, 0.5225], ["Hf", 0.4759, 0.4085, 0.0801], ["O", 0.557, 0.5396, 0.1828], ["O", 0.469, 0.2445, 0.188], ["Hf", 0.2381, 0.4235, 0.5648], ["O", 0.2368, 0.9165, 0.3278], ["O", 0.9139, 0.4368, 0.0878], ["O", 0.3619, 0.9276, 0.8973], ["O", 0.0965, 0.6105, 0.1678], ["Zr", 0.8477, 0.9579, 0.1233], ["Hf", 0.3527, 0.5506, 0.3225], ["O", 0.7756, 0.748, 0.7761], ["O", 0.2641, 0.2552, 0.5019], ["O", 0.5772, 0.7736, 0.0293], ["O", 0.7664, 0.217, 0.7493], ["O", 0.9938, 0.9625, 0.9035], ["Hf", 0.9298, 0.0302, 0.5454], ["O", 0.5396, 0.7892, 0.7871], ["O", 0.3697, 0.3263, 0.9476], ["O", 0.7625, 0.936, 0.9492], ["Hf", 0.3929, 0.2206, 0.3695], ["Hf", 0.7361, 0.2681, 0.4185], ["O", 0.9899, 0.6779, 0.9091], ["O", 0.0214, 0.3209, 0.2672], ["O", 0.5926, 0.2766, 0.5346], ["O", 0.6815, 0.4336, 0.3671], ["O", 0.893, 0.2149, 0.485], ["Hf", 0.8524, 0.0859, 0.847], ["O", 0.0657, 0.3543, 0.5621], ["Hf", 0.0932, 0.2492, 0.4157], ["Hf", 0.1325, 0.7433, 0.5429], ["O", 0.6768, 0.9902, 0.1735], ["Hf", 0.8605, 0.7484, 0.3459], ["O", 0.6311, 0.009, 0.7589], ["Hf", 0.5895, 0.2012, 0.7029], ["O", 0.9886, 0.0763, 0.1567], ["O", 0.1638, 0.8109, 0.8186], ["O", 0.8549, 0.5856, 0.2648], ["Hf", 0.3511, 0.7913, 0.7744], ["O", 0.7965, 0.1411, 0.035], ["O", 0.4095, 0.0611, 0.4492], ["Zr", 0.1268, 0.3031, 0.885], ["O", 0.6451, 0.3483, 0.0684], ["O", 0.8484, 0.9508, 0.7106], ["O", 0.4316, 0.3996, 0.3934], ["O", 0.5123, 0.5323, 0.9329], ["O", 0.5006, 0.6275, 0.3953], ["O", 0.1454, 0.4786, 0.9652], ["O", 0.041, 0.8893, 0.6078], ["Hf", 0.918, 0.3152, 0.6696], ["O", 0.013, 0.4274, 0.7783], ["O", 0.9756, 0.1376, 0.6873], ["Hf", 0.6358, 0.1722, 0.1452], ["O", 0.2675, 0.0607, 0.0756], ["O", 0.8458, 0.9361, 0.325], ["O", 0.5569, 0.8715, 0.5163], ["Zr", 0.4104, 0.4535, 0.7975], ["O", 0.0437, 0.7477, 0.3808], ["O", 0.7531, 0.6051, 0.0478], ["Zr", 0.3741, 0.1427, 0.932], ["O", 0.8081, 0.7563, 0.5258]]}, "run_times": ["r²SCAN and HSE06 on the channel's crystal in our DFT code (8 atoms): 8 s on 16 vCPUs (Intel Xeon).", "melt, quench and vibrations of the glass with PET-MAD, 6 runs (105 atoms): 1,433 to 2,146 s each on 4 vCPUs (AMD EPYC).", "r²SCAN relaxation of the glass in our DFT code, 6 runs (105 atoms): 159 to 619 s each on 16 vCPUs (AMD EPYC, Intel Xeon).", "levels of the glass in our DFT code, once with HSE06 and twice with dielectric-dependent PBE0, 6 runs (105 atoms): 418 to 557 s each on 16 vCPUs (AMD EPYC).", "melt and quench of the insulator on the channel with PET-MAD, 10 runs (270 atoms): 1,040 to 2,399 s each on 16 vCPUs (AMD EPYC, Intel Xeon).", "r²SCAN relaxation of the stack in our DFT code, 10 runs (366 atoms): 287 to 881 s each on 16 vCPUs (AMD EPYC, Intel Xeon)."]}